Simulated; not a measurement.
{"formula": "Na6WP4", "space_group": "P6_3mc", "property": "piezoelectric response", "method": {"name": "r²SCAN, from the Berry phases and stresses of strained cells, the Born charges and the vibrations at Γ, at 0 K", "program": "dft", "known_error": "In our tests of r²SCAN on three crystals like wurtzite, d₃₃ was 2 to 20% from the measured one, and a soft crystal's coefficients, or those whose electrons' and atoms' parts largely cancel, can be much further off."}, "notes": ["The coefficients are the independent ones of one domain, in Voigt's notation, with x along a and y in the plane of a and b. e is for a held strain, and d for a free crystal. Both change sign in the inverted crystal.", "The values leave out spin–orbit coupling.", "The remaining notes are on the crystal's structure and ground state.", "The gap in r²SCAN is typically 20 to 30% too narrow, by our tests."], "values": {"largest_longitudinal_e_C_per_m2": 0.42, "largest_longitudinal_d_pC_per_N": 11.9, "largest_shear_d_pC_per_N": 12.7, "size_of_hydrostatic_d_pC_per_N": 3.4, "largest_longitudinal_g_mV_m_per_N": 119, "largest_thickness_coupling_k2_percent": 3.7, "largest_shear_thickness_coupling_k2_percent": 3.0, "largest_clamped_film_e31f_C_per_m2": 0.27, "largest_harvesting_figure_GPa": 0.75, "e_C_per_m2": {"e15": 0.02, "e31": 0.1, "e33": -0.42}, "d_pC_per_N": {"d15": 1.4, "d31": 4.3, "d33": -11.9}, "elastic_constants_GPa": {"C11": 56.3, "C12": 23.4, "C13": 20.1, "C33": 50.0, "C44": 17.2}}, "structure": {"cell": {"a": 9.117, "c": 7.142}, "sites": [["Na", "6c", 0.1477, 0.8523, 0], ["Na", "6c", 0.4676, 0.5324, 0.3228], ["W", "2b", "1/3", "2/3", 0.7107], ["P", "2b", "1/3", "2/3", 0.0329], ["P", "6c", 0.1946, 0.8054, 0.6083]], "relaxed_in": "r²SCAN", "starting_structure": "a calculated one from the Materials Project"}, "ground_state": {"method": "r²SCAN", "program": "dft", "energy_above_hull_meV_per_atom": 0, "magnetic_order": "none"}, "notes_on_the_results": {"notes": ["The longitudinal e is largest in size along c, at −0.42 C/m². Of that, −0.42 comes from the electrons with the atoms held, and 0.00 from the atoms' shifts.", "A plate's most nearly longitudinal thickness vibration has a coupling k² of up to 3.7%, with the plate's normal along c. Along it, the static permittivity with the cell held is 10.6, and the stiffness against stretching is 50 GPa. A shear thickness vibration's k² is up to 3.0%, with the normal along any direction 35° from c. Its motion is along (x, y, z) = (0.80, 0.00, −0.60) if the normal lies between x and z, with an e of 0.21 C/m² in size and a stiffness at zero field of 16.6 GPa. The static permittivity along that normal is 10.1.", "In a film that its substrate holds in the plane, the transverse coefficient e₃₁,f, which is the charge on its faces for a stretch in the plane, is up to 0.27 C/m² in size, with the film's normal along c. With that normal, e₃₁,f is +0.27 C/m² for any stretch in the plane. Of the +0.27, +0.37 comes from the electrons with the atoms held, and −0.10 from the atoms' shifts, to which the vibration at 391 cm⁻¹ (82% P and 17% W, by kinetic energy) gives −0.31. The harvesting figure e₃₁,f²/ε is up to 0.75 GPa, with the normal along c, where the film's relative permittivity is 11.1.", "In size, the largest longitudinal d is 11.9 pC/N, along c. The largest voltage coefficient g of a plate with electrodes on its faces, which is d over the free crystal's permittivity, both along its normal, is 119 mV m/N, along c. The largest shear coefficient of any cut is 12.7 pC/N in size, with the field along any direction 34° from c, and the shear in a plane that contains the field. The hydrostatic coefficient, which is the polarisation that an equal pressure on all sides gives, is 3.4 pC/N in size. For a field along the polar axis, in whichever sense gives the larger result, the least of the three principal strain coefficients is −4.3 pC/N."]}, "run_times": {"this_property": ["r²SCAN DFPT Γ-point phonons, permittivity and Born charges with their ground state (22 atoms, 36 k-points, further k-points of its own for the field's response): 2.1 min on 16 vCPUs (Intel Xeon).", "r²SCAN single point with Berry-phase polarisation, 5 runs (22 atoms, 80 k-points): 26 to 77 s each on 4 vCPUs, summing to 4.1 min.", "Together these used 51 vCPU-minutes."]}}